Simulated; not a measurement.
{"formula": "NbGe2", "space_group": "P6_222", "property": "surface energy and work function", "of": {"face": "(1 0 -1 0)", "terminations": ["half a plane of Ge, with Nb at 0.70 Å beneath it as cut", "half a plane of Ge, with Ge at 0.71 Å beneath it as cut"]}, "method": {"name": "r²SCAN on a slab", "program": "dft", "known_error": "In our r²SCAN tests, work functions were 0.2 eV too low on average and up to 0.7 (37 faces of 16 crystals), and five elements' mean surface energies within 21% of measurement; compounds' are untested."}, "notes": ["The surface stress is rough: in our test on one face of a metal, it went from 0.8 to 1.9 N/m with the mesh and the thickness.", "The cut leaves half of one plane on each side, and a face that ends in a whole plane can have very different values.", "The cut breaks 29.6 Nb–Ge (2.68 to 2.91 Å), 17.8 Ge–Ge (2.66 to 2.91 Å) and 5.9 Nb–Nb (3.36 Å) bonds per nm², for the two new faces together.", "The slab's two sides differ, so its energy and stress are their means, and any pair of numbers is in the order of the terminations.", "The slab is bare and stoichiometric. A learned potential (PET-OMat) chose its cut and starting positions, from which r²SCAN relaxed it, with its middle held. A reconstruction may have been missed, and no other thickness was tried."], "structure": {"cell": {"a": 4.981, "c": 6.773}, "sites": [["Nb", "3c", 0.5, 0, 0], ["Ge", "6i", 0.1633, 0.3266, 0]], "relaxed_in": "r²SCAN", "starting_structure": "a calculated one from the Materials Project", "slab": {"atoms": 27, "thickness_A": 12.9, "surface_cell": {"a": 4.98, "b": 6.77, "gamma": 90.0}}}, "values": {"mean_surface_energy_J_per_m2": 1.61, "work_function_eV": [4.36, 4.5], "mean_tensile_surface_stress_averaged_over_directions_N_per_m": 1.3, "outer_atoms_move_out_from_slab_middle_A": [{"Ge": -0.04}, {"Ge": -0.27}]}, "ground_state": {"method": "r²SCAN", "program": "dft", "energy_above_hull_meV_per_atom": 0, "magnetic_order": "none"}, "notes_on_the_results": {"notes": ["Another cut of this face gives 1.69 J/m², as the mean of its two sides.", "Another cut of this face gives 1.66 J/m²."]}, "run_times": {"this_property": ["The learned potential PET-OMat, first guess at the structure, which DFT may not use (9 atoms): 11 s on 4 vCPUs (AMD EPYC).", "The learned potential PET-OMat, screening and relaxations of candidate slabs, 3 runs (at most 112 atoms): from 31 s (1 face) to 2.4 min (14 faces) on 16 vCPUs, summing to 3.7 min.", "r²SCAN relaxation in a fixed cell, 5 runs (cell with vacuum): from 2.4 min (18 atoms, 64 k-points, 6 steps) to 30 min (54 atoms, 24 k-points, 7 steps) on 16 vCPUs, summing to 54 min.", "r²SCAN single point, 6 runs: from 33 s (18 atoms, 121 k-points, cell with vacuum) to 3.4 min (45 atoms, 49 k-points, cell with vacuum) on 16 vCPUs, summing to 10 min.", "r²SCAN single point, 3 runs (9 atoms): from 48 s (1,210 k-points) to 3.8 min (1,408 k-points) on 4 vCPUs (AMD EPYC), summing to 7.9 min.", "Together these used 19 vCPU-hours.", "These runs were for 5 cuts of its faces together."]}}